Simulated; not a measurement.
{"formula": "NaIr(SO4)2", "space_group": "C2/m", "property": "refractive index and optical absorption", "method": {"name": "r²SCAN by independent particles, moved to HSE06's gap, without excitons, local fields, phonons or spin–orbit coupling", "program": "dft", "known_error": "In our tests on 54 crystals with direct gaps over 1.2 eV, it missed the refractive index measured below the gap by 3% on average, while Abbe numbers were about a quarter too high, and absorption near the edge was often only half the measured."}, "notes": ["If p, d or f levels of Ir form a band edge, spin–orbit coupling mixes them, which can brighten a weak or forbidden transition, though not one that parity forbids, and can shrink the spread between polarisations.", "If this gap lies between the filled and the empty d levels of Ir, excitations within that shell can absorb light far below it.", "The onsets share the error of HSE06's gap. We have no test on such crystals, and in our tests on nine compounds of Pd, Pt or Ir without moments, none an oxide, fluoride or chloride, HSE06 missed the measured gap by 0.3 eV on average, either way.", "Coordinates of k are in the reciprocal axes of the conventional cell.", "The remaining notes are on the crystal's structure and ground state.", "In our tests on compounds of Rh, Ir, Pd, Pt or Au with oxygen or a halogen, the gap in r²SCAN was typically 30 to 50% narrower than HSE06's, which may itself be too wide."], "caution": "Some of these results are doubtful; see the notes after them.", "structure": {"cell": {"a": 7.971, "b": 5.18, "c": 7.118, "beta": 91.95}, "sites": [["Na", "2a", 0, 0, 0], ["Ir", "2c", 0, 0, 0.5], ["S", "4i", 0.3615, 0, 0.7176], ["O", "4i", 0.2541, 0, 0.5435], ["O", "4i", 0.2769, 0, 0.8925], ["O", "8j", 0.0263, 0.2652, 0.2878]], "relaxed_in": "r²SCAN", "starting_structure": "a calculated one, made by putting other elements into a structure from the Materials Project or the Crystallography Open Database and relaxing it with the learned potential PET-OMat"}, "values": {"refractive_index_at_long_wavelengths": 1.75, "electronic_permittivity": 3.07, "refractive_index_at_589_nm": 1.78, "refractive_index_at_589_nm_by_polarisation": {"at 32° from a": 1.76, "along b": 1.79, "at 30° from c": 1.79}, "birefringence_at_long_wavelengths": 0.027, "birefringence_at_589_nm": 0.029, "abbe_number": 44, "onset_of_direct_absorption_at_1_per_μm_eV": 4.16, "onset_above_band_gap_eV": 0.43, "onset_of_direct_absorption_at_10_per_μm_eV": 6.07, "direct_absorption_at_589_nm_per_μm": 0, "efficiency_of_an_ideal_solar_cell_0.5_μm_thick_by_direct_absorption_percent": 0.0}, "ground_state": {"method": "r²SCAN", "program": "dft", "energy_above_hull_meV_per_atom": 0, "magnetic_order": "none"}, "notes_on_the_results": {"notes": ["Every transition is moved up by 1.47 eV, which makes the least direct gap 3.74 eV, as in HSE06. That is also its band gap.", "The transition across r²SCAN's least direct gap, at the zone-boundary point k = (0.5, 0.5, −0.5), is forbidden or nearly so: its Kane energy 2|p|²/m is under 0.01 eV. No transition at that point up to 3.0 eV higher has a mean Kane energy of 1 eV.", "Direct absorption that is under 1 per μm, but can still matter in a thick piece, begins at the least direct gap of 3.74 eV.", "Some polarisation reaches 1 per μm at 4.15 eV, but from 5.53 to 5.99 eV none does, and only at 6.32 eV do they all. The first polarisation lies along b and the last at 42° from a, 90° apart. In between, the strongest absorption falls back to 0.01 per μm, at 5.92 eV.", "Up to 11 eV, the mean ε₂, smoothed by 0.1 eV, has peaks of 0.33 at 5.0 eV, 3.0 at 6.9 eV and 2.6 at 9.2 eV.", "A weaker band lies below the main absorption, and the onset at 1 per μm may be either's."]}, "run_times": {"this_property": ["HSE06 single point with band energies (12 atoms, 75 k-points, bands at 8 k-points): 30 s on 16 vCPUs (Intel Xeon).", "r²SCAN single point with independent-particle optics (12 atoms, 120 k-points, 60-point k-mesh for the optics, 82 bands, k·p interpolation between the k-points): 68 s on 4 vCPUs (Intel Xeon).", "r²SCAN single point with independent-particle optics (12 atoms, 120 k-points, 1 k-point for the optics, 23 empty bands): 25 s on 4 vCPUs (Intel Xeon).", "Together these used 14 vCPU-minutes."]}}